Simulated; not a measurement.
{"material": "amorphous SiO₂/largely crystalline HfO₂ with an oxide layer of 50% V and 50% Y", "family": "dipole layers between amorphous silica and largely crystalline hafnia", "design": {"dopant": "V", "codopant": "Y", "share": 50}, "added_cations_1e14_per_cm2": {"V": 3.63, "Y": 3.63}, "method": "Learned potentials made this structure. NEP89 quenched the two films, and PET-MAD relaxed them, and then, with every mass set to 25 u, melted the middle of the stack at 5000 K, held it at 3200 K for 4.5 ps, cooled it to 1400 K in 9 ps and then to 100 K, and relaxed it. r²SCAN at 500 eV (PAW, Γ point, dipole correction) then relaxed it for up to 12 steps, towards 0.12 eV/Å. Atoms tagged 0 stayed where the potentials put them, and those tagged 2 moved as one body. The undoped stacks' and crystalline oxides' values were calculated beforehand in the DFT code, with the same PAW files. A threshold shift is the vacuum step of a blank, which is the same stack with a layer of HfO₂, less this stack's.", "check_against_measurements": "This method missed its check: for six elements, differences between mean shifts were 0.32 V off, where 0.25 was allowed and predicting no change gives 0.44. That supports a large change's direction, and not its size. The other quantities are unchecked. No measured shift was compared for V. Measured with Y alone, in other stacks: −0.14 V for 0.1 nm of its oxide, and −0.22 V for 0.7 nm (Zheng et al., IEEE Transactions on Electron Devices, 2022).", "limits": "There is no silicon channel, gate metal or fixed charge, and the layer was put at the interface by hand. The potentials have no explicit long-range electrostatics. PET-MAD's energies favour large dipoles more than r²SCAN's do, so it probably exaggerates differences between layers. The slab's free faces can set its gap. The melt's height is fixed by an assumed volume for each oxide, which the added thickness mostly repeats.", "note": "This is one small glass. Its step scatters from glass to glass by 0.6 to 1.2 V, depending on the layer, so only the mean of many is a prediction. A state's shares are as the DFT code divides it among the atoms, and another division would give other shares.", "zero_of_the_shifts": "The blank only adds HfO₂ to HfO₂, which should shift nothing, yet its vacuum step lies 0.26 ± 0.05 V from that of the stack with no layer, for an unknown cause. So the zero of these shifts is unsure by about that much, and those from the blank were mostly more negative than the measured ones. This layer's mean shift is negative from the blank and positive from the stack with no layer, so the calculation doesn't show which way it moves a threshold.", "threshold_shift_of_all_cells_V": {"mean": -0.261, "standard_error": 0.068, "cells": 127, "mean_from_the_stack_with_no_layer": 0.007}, "r2SCAN": {"vacuum_step_hafnia_less_silica_eV": -1.885, "slab_gap_eV": 2.087, "highest_filled_state_shares": {"O": 0.94, "Si": 0.02, "Hf": 0.0, "Y": 0.03, "V": 0.0}, "lowest_empty_state_shares": {"O": 0.22, "Si": 0.0, "Hf": 0.03, "Y": 0.01, "V": 0.74}, "threshold_shift_V": 0.783, "largest_force_left_eV_per_angstrom": 0.112, "dopants": {"V": {"effective_coordination_number": 3.89, "oxygen_bond_angstrom": 1.729, "share_of_its_oxygens_on_Si": 0.12, "share_of_its_oxygens_on_Hf": 0.53}, "Y": {"effective_coordination_number": 4.87, "oxygen_bond_angstrom": 2.229, "share_of_its_oxygens_on_Si": 0.21, "share_of_its_oxygens_on_Hf": 0.63}}, "Si_O_Si_bridges": 45, "oxygens_on_one_Si": 6, "O_O_bonds": 0}, "structure_from_the_learned_potentials": {"cell_angstrom": [10.5, 10.5, 30.0], "elements": "O Si O Si O O Si Si O Si O Si O O O O Si O O O O Si Si O O O Si O O O O O Si O O O O Si O O O O Si O O Si Si Si O O O Si O O Si O O O O O O Si Si O O O O O Si Si Si Si O O O O O Hf O Hf O Hf O O O O Hf O O O Hf O O O Hf Hf O O O O O Hf O O O Hf O O O O O Hf Hf Hf Hf Hf Hf O O Hf O O O O Hf Hf O Hf O O Hf O Hf O O O O Hf Hf Hf O O O O O O Y O Y O O V Y O O O V O V V O O Y O O O O O", "tags": "110001111000001110101000011001101010100010010100000011001001111111111100121211121111221212211211111221221222122112122122212212122222111122121211111111111111111111111111", "positions_angstrom": [[3.412, 10.392, 13.436], [6.43, 3.252, 11.221], [5.775, 4.204, 5.743], [0.482, 7.724, 6.386], [7.397, 4.171, 7.753], [4.973, 3.895, 11.619], [5.771, 0.446, 10.736], [4.941, 9.764, 13.361], [7.702, 4.289, 11.483], [7.151, 4.893, 6.306], [1.87, 5.605, 8.622], [2.647, 4.184, 8.632], [4.549, 8.046, 6.644], [10.038, 4.964, 7.618], [6.692, 2.763, 9.73], [3.436, 6.127, 13.449], [5.71, 7.186, 10.121], [0.224, 9.252, 5.842], [7.253, 7.797, 10.079], [6.677, 8.81, 7.757], [6.204, 1.696, 11.75], [1.114, 0.074, 6.294], [10.056, 5.0, 5.986], [2.691, 8.866, 8.547], [0.391, 0.531, 7.663], [2.802, 3.735, 10.15], [3.366, 3.4, 11.619], [0.072, 7.45, 7.962], [1.223, 1.496, 5.513], [10.018, 5.462, 10.015], [0.957, 0.927, 12.287], [8.544, 4.627, 5.482], [3.537, 9.458, 9.814], [0.797, 4.043, 5.506], [3.373, 1.788, 11.736], [3.434, 2.932, 5.797], [7.046, 10.408, 9.912], [5.918, 7.465, 7.275], [4.088, 4.281, 7.896], [10.306, 6.548, 5.504], [3.946, 3.698, 14.588], [8.363, 1.619, 7.848], [0.286, 5.98, 8.642], [10.049, 3.093, 11.471], [2.669, 10.062, 6.348], [4.914, 6.662, 13.2], [9.507, 0.617, 8.47], [7.537, 9.067, 9.103], [5.611, 6.534, 8.567], [2.092, 7.518, 6.334], [8.942, 9.605, 8.575], [4.738, 3.371, 6.7], [8.84, 0.842, 12.433], [9.93, 1.036, 9.992], [7.131, 2.637, 8.237], [1.788, 3.089, 7.76], [5.615, 6.557, 11.646], [5.706, 2.26, 7.47], [6.842, 6.506, 6.338], [8.057, 4.254, 14.366], [5.371, 9.826, 11.814], [10.082, 1.462, 11.548], [2.818, 4.743, 14.142], [4.516, 0.286, 9.652], [2.341, 4.038, 12.696], [4.467, 8.184, 10.128], [7.899, 8.668, 12.714], [2.51, 9.833, 11.004], [2.522, 0.484, 12.162], [9.448, 4.592, 11.32], [1.808, 2.898, 6.122], [3.081, 8.616, 6.982], [3.905, 0.502, 18.776], [2.099, 9.102, 24.514], [8.908, 4.638, 16.918], [5.6, 9.1, 24.51], [8.91, 8.07, 20.409], [0.245, 6.769, 20.329], [5.544, 2.868, 20.484], [3.85, 2.702, 24.076], [3.45, 8.338, 19.239], [3.889, 1.778, 20.422], [7.36, 3.094, 18.83], [0.32, 8.033, 15.962], [3.852, 4.172, 22.685], [7.352, 4.171, 22.694], [0.438, 1.382, 17.022], [2.108, 6.659, 24.458], [2.129, 0.158, 17.158], [0.349, 4.175, 22.698], [7.349, 2.698, 24.081], [5.74, 7.978, 20.392], [5.623, 5.461, 20.778], [9.099, 6.658, 24.466], [3.939, 6.717, 20.308], [0.408, 1.89, 20.458], [0.35, 0.515, 19.001], [8.242, 7.318, 15.333], [9.679, 10.207, 17.058], [2.103, 3.851, 24.506], [7.354, 1.446, 22.494], [7.335, 1.618, 20.329], [3.858, 6.7, 22.5], [0.342, 1.449, 22.5], [9.11, 0.309, 20.859], [5.602, 5.289, 22.982], [0.347, 9.42, 22.7], [7.353, 6.698, 22.503], [10.128, 2.348, 15.472], [3.848, 9.42, 22.693], [9.098, 3.849, 24.514], [5.634, 4.285, 18.916], [9.239, 9.629, 19.101], [3.851, 7.951, 24.087], [2.115, 9.769, 19.032], [0.349, 7.954, 24.094], [9.1, 5.29, 22.99], [2.081, 6.06, 20.865], [5.601, 1.406, 24.446], [7.35, 7.95, 24.09], [3.849, 1.445, 22.494], [7.398, 5.73, 18.834], [7.352, 9.418, 22.696], [5.601, 6.656, 24.46], [7.15, 6.59, 16.924], [0.348, 2.702, 24.084], [2.173, 0.227, 20.83], [5.601, 0.034, 22.977], [0.352, 6.701, 22.508], [9.098, 9.101, 24.518], [2.098, 0.037, 22.983], [5.597, 3.848, 24.507], [7.345, 6.863, 20.501], [3.851, 5.45, 18.776], [2.156, 2.825, 20.346], [9.101, 5.503, 20.815], [2.098, 1.41, 24.451], [9.098, 0.038, 22.984], [9.098, 4.252, 18.988], [2.103, 5.291, 22.984], [7.454, 0.121, 18.908], [9.096, 1.407, 24.457], [0.298, 5.533, 18.778], [5.595, 0.357, 20.844], [7.515, 2.433, 16.092], [9.165, 2.862, 20.543], [5.536, 9.466, 18.864], [0.633, 8.452, 19.29], [5.898, 3.703, 15.118], [6.259, 10.456, 14.083], [9.719, 5.583, 12.52], [7.949, 10.137, 13.441], [2.008, 4.589, 17.565], [2.15, 2.548, 16.641], [0.103, 2.921, 18.335], [8.661, 8.009, 17.734], [3.524, 1.589, 17.209], [8.947, 9.849, 14.734], [9.37, 8.606, 16.154], [8.768, 3.417, 15.676], [1.934, 5.086, 15.449], [4.646, 1.361, 16.093], [8.003, 6.401, 13.339], [5.925, 7.949, 17.368], [4.935, 8.197, 13.726], [4.135, 2.911, 18.274], [5.984, 5.818, 14.076], [5.946, 4.908, 16.908]]}, "structure_after_r2SCAN": {"cell_angstrom": [10.5, 10.5, 30.0], "elements": "O Si O Si O O Si Si O Si O Si O O O O Si O O O O Si Si O O O Si O O O O O Si O O O O Si O O O O Si O O Si Si Si O O O Si O O Si O O O O O O Si Si O O O O O Si Si Si Si O O O O O Hf O Hf O Hf O O O O Hf O O O Hf O O O Hf Hf O O O O O Hf O O O Hf O O O O O Hf Hf Hf Hf Hf Hf O O Hf O O O O Hf Hf O Hf O O Hf O Hf O O O O Hf Hf Hf O O O O O O Y O Y O O V Y O O O V O V V O O Y O O O O O", "tags": "110001111000001110101000011001101010100010010100000011001001111111111100121211121111221212211211111221221222122112122122212212122222111122121211111111111111111111111111", "positions_angstrom": [[3.458, 10.398, 13.437], [6.491, 3.232, 11.232], [5.775, 4.204, 5.743], [0.482, 7.724, 6.386], [7.397, 4.171, 7.753], [5.037, 3.88, 11.597], [5.781, 0.449, 10.722], [4.99, 9.775, 13.346], [7.786, 4.218, 11.531], [7.151, 4.893, 6.306], [1.87, 5.605, 8.622], [2.647, 4.184, 8.632], [4.549, 8.046, 6.644], [10.038, 4.964, 7.618], [6.731, 2.773, 9.732], [3.627, 6.126, 13.461], [5.732, 7.195, 10.097], [0.224, 9.252, 5.842], [7.281, 7.797, 10.076], [6.677, 8.81, 7.757], [6.251, 1.678, 11.742], [1.114, 0.074, 6.294], [10.056, 5.0, 5.986], [2.691, 8.866, 8.547], [0.391, 0.531, 7.663], [2.811, 3.783, 10.182], [3.437, 3.395, 11.622], [0.072, 7.45, 7.962], [1.223, 1.496, 5.513], [10.007, 5.451, 9.992], [0.996, 0.916, 12.278], [8.544, 4.627, 5.482], [3.558, 9.476, 9.792], [0.797, 4.043, 5.506], [3.411, 1.778, 11.697], [3.434, 2.932, 5.797], [7.048, 10.412, 9.896], [5.918, 7.465, 7.275], [4.088, 4.281, 7.896], [10.306, 6.548, 5.504], [4.332, 3.852, 14.703], [8.363, 1.619, 7.848], [0.286, 5.98, 8.642], [10.168, 3.114, 11.463], [2.669, 10.062, 6.348], [5.09, 6.677, 13.171], [9.507, 0.617, 8.47], [7.537, 9.067, 9.103], [5.611, 6.534, 8.567], [2.092, 7.518, 6.334], [8.942, 9.605, 8.575], [4.738, 3.371, 6.7], [8.892, 0.954, 12.487], [9.925, 1.033, 10.002], [7.131, 2.637, 8.237], [1.788, 3.089, 7.76], [5.622, 6.549, 11.587], [5.706, 2.26, 7.47], [6.842, 6.506, 6.338], [8.459, 4.472, 14.5], [5.396, 9.828, 11.799], [10.135, 1.487, 11.543], [3.102, 4.757, 14.222], [4.523, 0.316, 9.64], [2.554, 3.965, 12.853], [4.524, 8.231, 10.078], [8.047, 8.793, 12.783], [2.552, 9.82, 11.008], [2.565, 0.48, 12.152], [9.497, 4.585, 11.313], [1.808, 2.898, 6.122], [3.081, 8.616, 6.982], [4.514, 0.642, 18.802], [2.722, 9.249, 24.551], [9.436, 4.757, 16.995], [6.222, 9.247, 24.546], [9.51, 8.196, 20.379], [0.852, 6.906, 20.361], [6.138, 2.999, 20.522], [4.473, 2.85, 24.113], [4.066, 8.483, 19.279], [4.486, 1.911, 20.46], [7.967, 3.195, 18.885], [0.707, 8.331, 15.558], [4.475, 4.319, 22.722], [7.975, 4.318, 22.731], [1.016, 1.526, 17.024], [2.731, 6.806, 24.495], [2.746, 0.292, 17.165], [0.972, 4.322, 22.734], [7.972, 2.845, 24.117], [6.342, 8.124, 20.482], [6.234, 5.596, 20.82], [9.722, 6.805, 24.502], [4.551, 6.858, 20.342], [0.998, 1.986, 20.482], [0.955, 0.634, 18.983], [8.646, 7.458, 15.35], [10.256, 10.355, 17.012], [2.726, 3.998, 24.542], [7.977, 1.593, 22.531], [7.95, 1.73, 20.365], [4.481, 6.847, 22.536], [0.965, 1.596, 22.536], [9.758, 0.432, 20.876], [6.225, 5.436, 23.019], [0.97, 9.568, 22.737], [7.976, 6.846, 22.54], [10.618, 2.511, 15.534], [4.471, 9.567, 22.73], [9.721, 3.996, 24.55], [6.233, 4.417, 18.973], [9.862, 9.738, 19.071], [4.474, 8.098, 24.123], [2.73, 9.906, 19.044], [0.972, 8.101, 24.13], [9.723, 5.437, 23.026], [2.693, 6.209, 20.895], [6.224, 1.553, 24.483], [7.973, 8.098, 24.127], [4.472, 1.592, 22.531], [8.014, 5.819, 18.916], [7.975, 9.565, 22.732], [6.224, 6.803, 24.496], [7.782, 6.67, 17.012], [0.971, 2.849, 24.121], [2.776, 0.354, 20.852], [6.224, 0.181, 23.014], [0.975, 6.848, 22.545], [9.721, 9.249, 24.555], [2.721, 0.185, 23.019], [6.22, 3.995, 24.543], [7.942, 7.006, 20.546], [4.464, 5.579, 18.83], [2.746, 2.94, 20.378], [9.715, 5.645, 20.871], [2.721, 1.557, 24.487], [9.721, 0.185, 23.02], [9.689, 4.37, 19.066], [2.726, 5.438, 23.02], [8.077, 0.23, 18.948], [9.719, 1.554, 24.494], [0.878, 5.659, 18.829], [6.214, 0.492, 20.879], [7.984, 2.572, 16.136], [9.774, 2.991, 20.613], [6.14, 9.599, 18.937], [1.26, 8.578, 19.311], [6.314, 3.836, 15.169], [6.291, 10.51, 14.063], [9.834, 5.617, 12.461], [8.008, 10.26, 13.506], [2.554, 4.698, 17.636], [2.721, 2.678, 16.695], [0.68, 3.04, 18.379], [9.35, 8.11, 17.695], [4.107, 1.734, 17.251], [8.936, 10.046, 14.873], [9.801, 8.819, 16.068], [9.234, 3.565, 15.734], [2.24, 5.122, 15.54], [5.23, 1.594, 16.119], [8.272, 6.55, 13.411], [6.582, 8.012, 17.555], [5.058, 8.212, 13.716], [4.707, 3.044, 18.324], [6.248, 5.885, 13.987], [6.518, 5.032, 16.959]]}, "run_times": ["melt and quench of 2 cells with the learned potential PET-MAD, 64 runs (168 atoms): 2,280 to 5,525 s each on 4 vCPUs (AMD EPYC, Intel Xeon).", "r²SCAN relaxation, 128 runs (168 atoms): 89 to 735 s each on 16 vCPUs (AMD EPYC, Intel Xeon).", "HSE06 single point, 4 runs (168 atoms): 454 to 712 s each on 16 vCPUs (AMD EPYC)."]}